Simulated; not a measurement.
{"formula": "Cu3TaTe3S", "space_group": "R3m", "property": "refractive index and optical absorption", "method": {"name": "r²SCAN+rVV10 by independent particles, moved to HSE06's gap, without excitons, local fields, phonons or spin–orbit coupling", "program": "dft", "known_error": "In our tests on 54 crystals with direct gaps over 1.2 eV, it missed the refractive index measured below the gap by 3% on average, while Abbe numbers were about a quarter too high, and absorption near the edge was often only half the measured."}, "notes": ["If p, d or f levels of Te form a band edge, spin–orbit coupling mixes them, which can brighten a weak or forbidden transition, though not one that parity forbids.", "The onsets share the error of HSE06's gap. In our tests on nine compounds of Cu with an early transition metal, HSE06 was usually too wide, by 0.3 eV on average, and in two such oxides of Ag it was within 0.25.", "Coordinates of k are in the reciprocal axes of the conventional cell.", "The remaining notes are on the crystal's structure and ground state.", "r²SCAN+rVV10 puts Cu's and Ag's filled d levels too high, so such a compound's gap is typically 0.6 to 1.1 eV too narrow, and can close."], "structure": {"cell": {"a": 8.12, "c": 10.245}, "sites": [["Cu", "9b", 0.161, 0.839, 0], ["Ta", "3a", 0, 0, 0.1705], ["Te", "9b", 0.1776, 0.8224, 0.2544], ["S", "3a", 0, 0, 0.9452]], "relaxed_in": "r²SCAN+rVV10", "starting_structure": "a calculated one, made by putting other elements into a structure from the Materials Project or the Crystallography Open Database and relaxing it with the learned potential PET-OMat"}, "values": {"refractive_index_at_long_wavelengths": 2.92, "electronic_permittivity": 8.51, "refractive_index_at_589_nm": 3.37, "refractive_index_at_589_nm_by_polarisation": {"across c": 3.44, "along c": 3.23}, "birefringence_at_long_wavelengths": 0.14, "birefringence_at_589_nm": 0.209, "abbe_number": null, "onset_of_direct_absorption_at_1_per_μm_eV": 2.44, "onset_above_band_gap_eV": 0.77, "onset_of_direct_absorption_at_10_per_μm_eV": 2.69, "direct_absorption_at_589_nm_per_μm": 0, "efficiency_of_an_ideal_solar_cell_0.5_μm_thick_by_direct_absorption_percent": 8.7}, "ground_state": {"method": "r²SCAN+rVV10", "program": "dft", "energy_above_hull_meV_per_atom": 18, "magnetic_order": "none"}, "notes_on_the_results": {"notes": ["Every transition is moved up by 0.60 eV, which makes the least direct gap 2.40 eV, as in HSE06. The band gap in HSE06 is 1.67 eV, and without phonons nothing is absorbed between the two.", "The transition across r²SCAN+rVV10's least direct gap, at the zone-boundary point k = (0.5, 0, 0.5), is weak: its Kane energy 2|p|²/m is 0.05 eV, as a mean over polarisations (0.02 across c and 0.12 along c). The first transition at that point whose mean Kane energy is 1 eV or more lies 1.06 eV higher.", "The polarisations' onsets lie close together: their spread, from where one reaches 1 per μm to where all do, is 0.06 eV.", "Up to 9 eV, the mean ε₂, smoothed, has peaks of 12 at 3.2 eV, 7.4 at 5.7 eV and 7.5 at 7.6 eV.", "The mean index rises by 0.6562 from 656 to 486 nm, for an Abbe number of 3.6, which doesn't count, since the crystal absorbs at or near those wavelengths.", "Sunlight (AM1.5G) offers 23.4 mA/cm² above the band gap of 1.67 eV, of which a film 500 nm thick on a mirror, with no reflection at its front, absorbs 7.1 by direct transitions. With only the radiative loss of a perfect absorber with that gap, a film's efficiency would be 8.7%. With so indirect a gap a real film also absorbs with a phonon's help, as silicon does, and could be far more efficient.", "Spin–orbit coupling, which is left out, narrows the band gap by 0.07 eV, but hardly changes the least direct one."]}, "run_times": {"this_property": ["HSE06 single point with band energies (8 atoms, 108 k-points, bands at 4 k-points): 56 s on 16 vCPUs (AMD EPYC).", "r²SCAN+rVV10 single point with independent-particle optics, 2 runs (8 atoms, 108 k-points): 28 s (1 k-point for the optics, 20 empty bands) and 16 min (42 empty bands) on 4 vCPUs (AMD EPYC).", "Together these used 82 vCPU-minutes."]}}